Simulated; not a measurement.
{"formula": "CdSnSbP", "space_group": "I2_12_12_1", "property": "Seebeck coefficient against doping and temperature", "of": {"carriers": "holes"}, "method": {"name": "Boltzmann equation at a constant relaxation time, on r²SCAN's bands with spin–orbit coupling and without rVV10", "program": "The DFT code and BoltzTraP2 26.3.1", "known_error": "In our tests on six undoped semimetals at 300 K, it had the wrong sign in four, and missed the measured coefficients by 9 to 177 μV/K. In later tests with the DFT code on ScAs and WSi₂, whose bands overlap by over 1 eV, it had the right signs, and missed their small coefficients by up to 7 μV/K. In our tests on 18 doped crystals with gaps under 1 eV in r²SCAN, it missed 76 measured coefficients by 24 μV/K in the median, and nine in ten by under 100."}, "notes": ["BoltzTraP2 interpolated the bands from 111 k-points that symmetry leaves distinct, and misses further points near the edges by about 4 meV.", "The undoped values hang on the gap, and the coefficient above all on the assumption that electrons and holes have the same relaxation time.", "Each mass is that of one parabolic band with as many holes and the same conductivity or Seebeck coefficient. Those are of the holes alone, and count the undoped crystal's own among them.", "The values without an axis are for grains of all orientations side by side.", "While one sign of carrier conducts, the coefficient depends on how the relaxation time changes with energy, and not on its length. The second set of values has scattering in proportion to the density of states, which in doped crystals missed measurements by more, nearly always falling short, and sometimes had the wrong sign.", "Doping only moves the Fermi level in the static crystal's bands, which is crude at 10²¹ per cm³. Phonon drag and polarons are left out, and whether the crystal can be so doped or so heated isn't calculated."], "caution": "Some of these results are doubtful; see the notes after them.", "values": {"net_doping_per_cm3": [1e+18, 1e+19, 1e+20, 1e+21], "seebeck_coefficient_microvolt_per_K": {"300 K": [67, 185, 90, 34], "600 K": [-38, 173, 163, 72], "900 K": [-61, 50, 211, 105]}, "seebeck_coefficient_with_scattering_by_density_of_states_microvolt_per_K": {"300 K": [-114, -126, 28, -6], "600 K": [-47, -106, -56, -2], "900 K": [-30, -56, -115, 0]}, "seebeck_coefficient_by_axis_microvolt_per_K": {"a": {"300 K": [52, 177, 91, 32], "600 K": [-38, 165, 164, 71], "900 K": [-55, 52, 211, 107]}, "b": {"300 K": [62, 200, 93, 37], "600 K": [-28, 189, 169, 76], "900 K": [-53, 68, 220, 110]}, "c": {"300 K": [92, 181, 84, 33], "600 K": [-48, 168, 155, 66], "900 K": [-75, 31, 200, 96]}}, "conductivity_over_relaxation_time_1e18_per_ohm_m_s": {"300 K": [0.22, 0.78, 5.8, 42], "600 K": [0.78, 0.89, 5.5, 40], "900 K": [1.7, 1.6, 5.2, 38]}, "conductivity_over_relaxation_time_by_axis_1e18_per_ohm_m_s": {"a": {"300 K": [0.26, 0.84, 6.2, 44], "600 K": [0.88, 0.98, 5.9, 43], "900 K": [1.9, 1.7, 5.5, 41]}, "b": {"300 K": [0.2, 0.71, 6.0, 47], "600 K": [0.72, 0.87, 5.7, 45], "900 K": [1.7, 1.6, 5.4, 42]}, "c": {"300 K": [0.2, 0.8, 5.3, 35], "600 K": [0.74, 0.84, 5.0, 33], "900 K": [1.7, 1.5, 4.6, 31]}}, "undoped_seebeck_coefficient_microvolt_per_K": {"300 K": -75, "600 K": -65, "900 K": -72}, "undoped_seebeck_coefficient_with_scattering_by_density_of_states_microvolt_per_K": {"300 K": -65, "600 K": -37, "900 K": -27}, "undoped_seebeck_coefficient_by_axis_microvolt_per_K": {"a": {"300 K": -76, "600 K": -62, "900 K": -66}, "b": {"300 K": -76, "600 K": -58, "900 K": -66}, "c": {"300 K": -72, "600 K": -76, "900 K": -85}}, "undoped_conductivity_over_relaxation_time_1e18_per_ohm_m_s": {"300 K": 0.27, "600 K": 0.85, "900 K": 1.8}, "undoped_conductivity_over_relaxation_time_by_axis_1e18_per_ohm_m_s": {"a": {"300 K": 0.32, "600 K": 0.95, "900 K": 1.9}, "b": {"300 K": 0.25, "600 K": 0.78, "900 K": 1.7}, "c": {"300 K": 0.23, "600 K": 0.81, "900 K": 1.7}}, "undoped_carriers_of_each_sign_per_cm3": {"300 K": 3.2e+17, "600 K": 1.9e+18, "900 K": 6.3e+18}, "fermi_level_below_the_valence_band_top_eV": {"300 K": [-0.03, 0.04, 0.15, 0.42], "600 K": [-0.1, -0.02, 0.13, 0.4], "900 K": [-0.15, -0.1, 0.08, 0.37]}, "conductivity_mass_in_electron_masses": {"300 K": [0.3, 0.37, 0.48, 0.67], "600 K": [0.43, 0.45, 0.51, 0.7], "900 K": [0.52, 0.52, 0.56, 0.74]}, "seebeck_mass_in_electron_masses": {"300 K": [0.32, 0.42, 0.68, 1.1], "600 K": [0.58, 0.61, 0.76, 1.2], "900 K": [0.77, 0.78, 0.87, 1.3]}, "highest_power_factor_over_relaxation_time_1e10_W_per_m_K2_s": {"300 K": 5.3, "600 K": 21, "900 K": 42}, "doping_at_that_power_factor_per_cm3": {"300 K": 3e+20, "600 K": 1e+21, "900 K": 1e+21}, "seebeck_coefficient_at_that_power_factor_microvolt_per_K": {"300 K": 59, "600 K": 72, "900 K": 105}, "with_a_coefficient_of_at_least_100_microvolt_per_K": {"highest_power_factor_over_relaxation_time_1e10_W_per_m_K2_s": {"300 K": 4.5, "600 K": 19}, "doping_at_that_power_factor_per_cm3": {"300 K": 7e+19, "600 K": 4e+20}, "seebeck_coefficient_at_that_power_factor_microvolt_per_K": {"300 K": 101, "600 K": 100}}, "gap_of_these_bands_eV": 0.01}, "structure": {"cell": {"a": 6.127, "b": 6.263, "c": 12.296}, "sites": [["Cd", "4c", 0, 0.25, 0.1033], ["Sn", "4c", 0, 0.25, 0.6174], ["Sb", "4a", 0.2354, 0, 0.25], ["P", "4b", 0.25, 0.516, 0]], "relaxed_in": "r²SCAN+rVV10", "starting_structure": "a calculated one from the Open Quantum Materials Database"}, "ground_state": {"method": "r²SCAN+rVV10", "program": "dft", "energy_above_hull_meV_per_atom": 44, "magnetic_order": "none"}, "notes_on_the_results": {"notes": ["The undoped crystal's own electrons and holes change the coefficient by 10 μV/K or more up to 10¹⁸ per cm³ at 300 K, up to 10¹⁹ at 600 K and up to 10²⁰ at 900 K, and the second set's often at heavier doping and lower temperature too. Those values, of which some even have their sign reversed, hang on the gap, and on giving electrons and holes the same relaxation time. r²SCAN usually makes a gap too narrow. HSE06 gives these bands a gap of 0.28 eV.", "The bands have a gap of 0.01 eV, against a gap of 0.10 eV without spin–orbit coupling. A narrow gap or an overlap can change much with the method, and these results with it.", "Within 0.3 eV of their top, the valence bands have maxima at a point near k = (0, 0, 0.06) (2 valleys). Here k is in the reciprocal axes of the conventional cell. Valleys with a barrier of under 15 meV between them count as one.", "The highest power factor is sought among the dopings of 10¹⁷ to 10²¹ per cm³ that give the coefficient the carriers' own sign, and leave the Fermi level within 0.5 eV of the gap. At 600 and 900 K it is still rising at one of those limits. At 300 and 600 K its coefficient is under 100 μV/K in size, so the carriers' own conduction of heat would leave a poor thermoelectric.", "The remaining notes are on the crystal's structure and ground state.", "In r²SCAN+rVV10, a gap as narrow as this crystal's is often half the real one, or less."]}, "run_times": {"this_property": ["r²SCAN single point, 2 runs (8 atoms): 5 s (36 k-points) and 18 s (180 k-points) on 4 vCPUs (AMD EPYC).", "r²SCAN single point with band energies, 3 runs (8 atoms, 96 k-points): from 7 s (bands at 4 k-points) to 32 s (bands at 95 k-points) on 4 vCPUs (AMD EPYC), summing to 49 s.", "r²SCAN+SOC single point with band energies, 4 runs (8 atoms, 75 k-points): from 11 s (bands at 4 k-points) to 26 s (bands at 70 k-points) on 16 vCPUs (AMD EPYC), summing to 75 s.", "BoltzTraP2, band interpolation and Boltzmann transport (8 atoms, 10 bands, 111 irreducible k-points): 17 s on 4 vCPUs (AMD EPYC).", "BoltzTraP2, band interpolation and search for valleys (8 atoms, 10 bands, 111 irreducible k-points): 14 s on 4 vCPUs (AMD EPYC).", "Together these used 27 vCPU-minutes."]}}